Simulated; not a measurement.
{"formula": "MnCrSnO6", "space_group": "P4_2nm", "property": "surface energy and band edges", "of": {"face": "(1 0 1)", "terminations": ["O, with Sn at 0.11 Å, O at 0.23 Å and MnO at 1.43 Å beneath it as cut", "CrO, with O at 0.22 Å beneath it as cut"]}, "method": {"name": "r²SCAN+U (U = 1.7 eV on Mn and 1 eV on Cr) on a slab", "program": "dft"}, "notes": ["The cut breaks 8.8 Cr–O (1.90 to 1.93 Å) and 8.8 Sn–O (2.03 to 2.04 Å) bonds per nm², for the two new faces together.", "The slab's two sides differ, so its energy and stress are their means, and any pair of numbers is in the order of the terminations.", "With a U, the d or f electrons at a face may have several states, and no other was sought.", "The slab is bare and stoichiometric. A learned potential (PET-OMat) chose its cut.", "The values leave out spin–orbit coupling.", "The remaining notes are on the crystal's structure and ground state.", "In our tests on oxides, the gap in r²SCAN with a U missed measured ones by 0.5 eV on average, and was about as often too wide as too narrow.", "r²SCAN+U can choose the wrong magnetic order, or give one to a crystal that really has none."], "caution": "Some of these results are doubtful; see the notes after them.", "structure": {"cell": {"a": 4.521, "c": 9.03}, "sites": [["Mn", "2a", 0, 0, 0], ["Cr", "2a", 0, 0, 0.3326], ["Sn", "2a", 0, 0, 0.6639], ["O", "4c", 0.1832, 0.1832, 0.1637], ["O", "4c", 0.2037, 0.2037, 0.49], ["O", "4c", 0.2033, 0.2033, 0.8399]], "relaxed_in": "r²SCAN+U (U = 1.7 eV on Mn and 1 eV on Cr)", "starting_structure": "a calculated one from the Alexandria database", "slab": {"atoms": 180, "thickness_A": 20.2, "surface_cell": {"a": 9.04, "b": 10.1, "gamma": 90.0}}}, "values": {"mean_surface_energy_J_per_m2": null, "ionisation_energy_eV": null, "electron_affinity_eV": null}, "ground_state": {"method": "r²SCAN+U", "program": "dft", "energy_above_hull_meV_per_atom": 67, "magnetic_order": "antiferromagnetic"}, "notes_on_the_results": {"notes": ["As cut, the slab has an electric field inside, from a polar cut or from charge that passes between its sides, and it wasn't relaxed. Another termination of this face needn't have one. Such a field tilts a slab's levels, and makes its energy depend on its thickness. So its figures are unreliable, and none is given as a value."], "on_the_method": {"known_error": "None applies, since it gives no value."}}, "run_times": {"this_property": ["The learned potential PET-OMat, first guess at the structure, which DFT may not use (36 atoms): 9 s on 4 vCPUs (AMD EPYC).", "The learned potential PET-OMat, screening and relaxations of candidate slabs, 6 runs: from 9 s (at most 96 atoms) to 5.0 min (at most 200 atoms, 8 faces) on 16 vCPUs, summing to 14 min.", "r²SCAN+U relaxation in a fixed cell, 8 runs (spin-polarised): from 5.0 min (36 atoms, 108 k-points, 6 steps) to 44 min (180 atoms, 9 k-points, cell with vacuum, 7 steps) on 16 vCPUs (Intel Xeon), summing to 3.0 h.", "r²SCAN+U relaxation in a fixed cell (216 atoms, 8 k-points, spin-polarised, cell with vacuum, 10 steps): 18 min on 32 vCPUs (Intel Xeon).", "r²SCAN+U single point, 12 runs (spin-polarised): from 45 s (108 atoms, 4 k-points, cell with vacuum) to 28 min (216 atoms, 10 k-points, cell with vacuum) on 16 vCPUs, summing to 2.0 h.", "r²SCAN+U single point (180 atoms, 36 k-points, spin-polarised, cell with vacuum): 31 min on 32 vCPUs (Intel Xeon).", "r²SCAN+U single point with band energies, 3 runs (spin-polarised): from 20 s (36 atoms, 75 k-points, bands at 1 k-point) to 37 min (216 atoms, 10 k-points, bands at 11 k-points, cell with vacuum) on 16 vCPUs (Intel Xeon), summing to 63 min.", "r²SCAN+U single point with band energies (36 atoms, 32 k-points, bands at 1 k-point, spin-polarised): 50 s on 4 vCPUs (Intel Xeon).", "HSE06 single point with band energies (36 atoms, 32 k-points, bands at 3 k-points, spin-polarised): 88 s on 32 vCPUs (Intel Xeon).", "HSE06 single point, unfinished (108 atoms, 4 k-points, spin-polarised, cell with vacuum): 20 h on 32 vCPUs (Intel Xeon).", "Together these used 768 vCPU-hours.", "These runs were for 4 cuts of its faces together."]}}